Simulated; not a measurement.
{"formula": "Ti2Ir2Sn", "space_group": "P4/mbm", "property": "optical response and colour of a metal", "method": {"name": "r²SCAN", "program": "dft", "known_error": "In our tests on 21 metals, its reflectance near 633 nm missed the measured one by 4 percentage points in the median, but by 19 to 28 in copper, TiN and AuAl₂, and in an earlier test by 38 in VN."}, "notes": ["The spectrum is that of independent particles, without local fields or spin–orbit coupling. The free electrons' damping isn't calculated, but taken as 0.1 eV. The transitions between bands are smeared by 0.1 eV, and their lifetimes, which would smooth peaks and dips, are left out.", "A reflectance is a flat surface's at normal incidence, and the colour is that of its mirror reflection in daylight. They and ε are means over polarisations. The film is free-standing and has that mean ε, and the sunlight is AM1.5G. The sphere is far smaller than the wavelength, and a value for a range is a mean over photon energy. The dip is the lowest clear local minimum from 390 to 750 nm, and its place is only rough.", "The lowest plasmon is taken as the first energy at which ε₁ rises through zero with an ε₂ under 2, or under 5 if that zero is sharp. The strongest peak of energy loss can lie far higher. Over 8 eV ε₁ often grazes zero, so the plasmon can be many eV wide, and another zero could have counted. Its energy hasn't been tested against measurement."], "values": {"unscreened_plasma_energy_of_free_electrons_eV": 2.53, "polarisation_of_plasmon_and_onset": "none, as they are those of the mean ε", "lowest_plasmon_eV": 13.68, "interband_onset_eV": null, "reflectance_percent": {"450 nm": 58, "550 nm": 59, "633 nm": 54, "650 nm": 54}, "permittivity_at_633_nm": {"ε1": 13, "ε2": 27}, "dip_in_reflectance": {"wavelength_nm": 650, "reflectance_percent": 54}, "interband_ε2": {"0.5 eV": 45, "0.75 eV": 45, "1 eV": 46, "1.25 eV": 45, "1.5 eV": 31, "2 eV": 28, "3 eV": 23, "5 eV": 12}, "colour_CIELAB": {"L*": 81, "a*": -3, "b*": 0, "C*": 3}, "sunlight_absorbed_by_an_opaque_piece_percent": 41, "daylight_through_a_10_nm_film_percent": 12, "width_of_hyperbolic_range_eV": 0.0, "absorption_of_a_small_sphere_in_water_um2_per_um3": {"400 to 700 nm": 8.6, "700 to 1350 nm": 3.2}, "mean_interband_ε2_from_800_to_2500_nm": 44}, "structure": {"cell": {"a": 7.463, "c": 2.976}, "sites": [["Ti", "4g", 0.1596, 0.6596, 0], ["Ir", "4h", 0.3673, 0.8673, 0.5], ["Sn", "2b", 0, 0, 0.5]], "relaxed_in": "r²SCAN", "starting_structure": "a calculated one from the Open Quantum Materials Database"}, "ground_state": {"method": "r²SCAN", "program": "dft", "energy_above_hull_meV_per_atom": 62, "magnetic_order": "none"}, "notes_on_the_results": {"notes": ["The mean ε₁ first rises through zero at 0.31 eV, but with an ε₂ of 56 that is too damped to count as a plasmon. The lowest zero that is sharp, or has little loss, is the plasmon at 13.68 eV.", "Up to 8 eV, the mean ε₂ of the transitions between bands has local peaks of 57 at 0.6 eV, 50 at 1.1 eV and 35 at 2.2 eV. It is already over 1 at 0.3 eV, the lowest energy that is looked at, so no onset is given. A clear window, in which it stays under 1 just above the plasmon, is looked for only where the plasmon lies under 5 eV.", "At 633 nm, depending on the polarisation, it reflects 52% across c and 57% along c, a contrast of 5 points.", "The absorption of a small sphere of it in water has no strong, clear peak between 0.5 and 5 eV, but rises to 40 μm² per μm³ by 5 eV. The sphere's plasmon needs ε₁ near −3.5 and a small ε₂.", "From 2.44 eV to 3.34 eV, ε₁ is negative for one polarisation and positive for another, and that is the widest of several such stretches. But to count as hyperbolic it has to be larger in size than ε₂ in both, and no such range is 0.05 eV wide. Within that stretch it comes nearest at 2.56 eV, where ε is 4.4 + 27i across c and −5.5 + 34i along c."]}, "run_times": {"this_property": ["r²SCAN single point with independent-particle optics (10 atoms, 320 k-points, 160-point k-mesh for the optics, 164 bands, k·p interpolation between the k-points): 90 s on 4 vCPUs (AMD EPYC)."]}}